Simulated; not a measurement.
{"formula": "Y2Ru2Zn", "space_group": "C2/c", "property": "Mössbauer parameters", "of": {"nucleus": "99Ru"}, "method": {"name": "r²SCAN", "program": "dft", "known_error": "In our tests its isomer shifts missed 11 measured ones by 0.06 mm/s on average, of a range of 1.9."}, "notes": ["The parameters are for atoms at rest. Velocities are for the γ ray of 89.4 keV. The coupling is eQVzz, for the excited level's tabulated quadrupole moment Q of +231 mb (Stone, IAEA, INDC(NDS)-0833, 2021).", "The hyperfine field rests on the calculated magnetic order, leaves out its orbital and dipolar parts, which can be as large, and isn't given as a value. In our tests on two oxides, with parallel spins, it was 0.9 and 2.9 times the measured one.", "The isomer shift is against Ru metal, from the density at the nucleus by a straight line that is fitted to the measured shifts of 11 sites. Four of those are complex ions, which we calculated in salts of our own choice. We haven't compared this nucleus's calculated couplings with measured ones.", "The gradients are those of the magnetic state, whose order, uneven filling of the orbitals or slight distortion can give a site a gradient or an asymmetry that the structure's symmetry forbids."], "caution": "The crystal's structure or ground state is in some doubt; see the notes after the results.", "structure": {"cell": {"a": 9.562, "b": 5.446, "c": 7.964, "beta": 105.32}, "sites": [["Y", "8f", 0.1479, 0.1483, 0.1482], ["Ru", "8f", 0.1384, 0.3549, 0.5091], ["Zn", "4e", 0, 0.6353, 0.25]], "relaxed_in": "r²SCAN", "starting_structure": "a calculated one from the Alexandria database"}, "values": {"sites": {"Ru": {"isomer_shift_mm_per_s": 0.11, "quadrupole_coupling_mm_per_s": 0.41, "Vzz_1e21_V_per_m2": 5.33, "asymmetry": 0.75, "Vzz_axis": "at 89° to its shortest bond (to Ru)", "contact_hyperfine_field_T": null}}}, "ground_state": {"method": "r²SCAN", "program": "dft", "energy_above_hull_meV_per_atom": 43, "magnetic_order": "ferromagnetic", "kind_of_order_is_decided_in_this_method": false}, "notes_on_the_results": {"notes": ["At Ru the calculation gives a contact hyperfine field of −5.5 T, counted as positive along the crystal's net spin moment.", "By Löwdin's projections, Ru's d orbitals hold 7.61 electrons, and dxy + dx²−y² − (dxz + dyz)/2 − dz² is −0.21, with z along the axis of Vzz. These counts move charge from anions to cations, so they compare only between sites with like neighbours, and to about 0.03 electron. A positive imbalance makes Vzz more positive, but uneven p orbitals, which aren't counted, often outweigh it.", "The remaining notes are on the crystal's structure and ground state.", "Another structure of this formula, one from OQMD in space group Immm, lies 35 meV per atom below the crystal.", "The magnetic order is undecided, since the lowest states are too close to rank with confidence. DFT often gives a metal weak moments that the real one lacks, so this one's may not be real.", "The ground state leaves out spin–orbit coupling, which is strong on Ru, and can change or remove the moments, and with them the order and any gap."]}, "run_times": {"this_property": ["r²SCAN single point with electric field gradients, 2 runs (10 atoms, spin-polarised): 66 s (1,008 k-points) and 2.1 min (2,025 k-points) on 16 vCPUs (AMD EPYC).", "r²SCAN single point (10 atoms, 500 k-points, spin-polarised): 56 s on 16 vCPUs (AMD EPYC).", "Together these used 66 vCPU-minutes."]}}